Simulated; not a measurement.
{"formula": "MgFe2I8", "space_group": "C2/m", "property": "orbital make-up of the electronic states", "method": {"name": "r²SCAN+U+rVV10 (U = 2.5 eV on Fe), with Löwdin's projections of the states", "program": "our DFT code", "known_error": "In our tests on eleven compounds of Cr to Ni, VASP's U, which acts on other orbitals than our DFT code's, gave the d states 1 to 9 points more of the valence edge, in one made the lowest empty state another band's, and moved the d states' centre up by up to 0.4 eV and the anion's p down by up to 0.6 in the five where those were compared, while another choice of orbitals often changes a share by 10 to 60% of itself."}, "notes": ["Our DFT code projects the states on free atoms' orbitals, made orthogonal by Löwdin's method, and our own script averages over energy, so counts and shares are approximate.", "A shell's centre is the mean energy of the middle 80% of its filled states, over all its element's atoms, and its marks are the means around their 10% and 90% points. Its count includes its share of the bonds, so a formally empty shell has one too.", "Energies are from the valence-band top, and states are counted down to −12 eV, or −17 for I 5p. A shell may have gaps between its marks, so its centre is a mean and needn't be a level. Weight in a distant band can pull a mark far out, and the centre too.", "The U lowers the filled states of the shell that it acts on and raises the empty ones, so these figures depend on its size.", "The shares of the highest filled and the lowest empty state are means over any states that are degenerate with them. Those within 0.3 eV can differ, since a flatter band nearby can outweigh that state.", "The rest of the states lies in shells that aren't named, such as most elements' outer s, or in no orbital, as between the atoms. Most metals' empty p shells aren't projected on, so their neighbours' counts and shares take in part of that weight.", "These states are calculated without spin–orbit coupling, which would split I 5p.", "The remaining notes are on the crystal's structure and ground state.", "In our tests on five chlorides and bromides, the gap in r²SCAN with a U was up to 1.5 eV too narrow.", "With spin–orbit coupling a gap in r²SCAN+U+rVV10 is usually too narrow, so it needn't be nearer the real one than the gap without.", "r²SCAN+U+rVV10 can choose the wrong magnetic order, or give one to a crystal that really has none."], "caution": "The crystal's structure or ground state is in some doubt; see the notes after the results.", "values": {"filled_shells": {"Fe 3d": {"electrons_per_atom": 6.1, "centre_eV": -5.44, "lower_mark_eV": -6.2, "upper_mark_eV": -1.3}, "I 5p": {"electrons_per_atom": 5.4, "centre_eV": -1.51, "lower_mark_eV": -3.3, "upper_mark_eV": -0.3}}, "shares_within_0.3_eV_of_the_valence_band_top_percent": {"I 5p": 95, "Fe 3d": 5, "the rest": 1}, "shares_within_0.3_eV_of_the_conduction_band_bottom_percent": {"Fe 3d": 65, "I 5p": 31, "the rest": 3}, "shares_of_the_highest_filled_state_percent": {"I 5p": 91, "Fe 3d": 8, "the rest": 1}, "shares_of_the_lowest_empty_state_percent": {"Fe 3d": 66, "I 5p": 30, "the rest": 4}}, "structure": {"cell": {"a": 14.501, "b": 8.532, "c": 6.843, "beta": 92.29}, "sites": [["Mg", "2a", 0, 0, 0], ["Fe", "4i", 0.1732, 0, 0.6233], ["I", "4i", 0.1728, 0, 0.2477], ["I", "4i", 0.3389, 0, 0.7412], ["I", "8j", 0.0835, 0.2371, 0.7585]], "relaxed_in": "r²SCAN+U+rVV10 (U = 2.5 eV on Fe)", "starting_structure": "a calculated one from the Alexandria database"}, "ground_state": {"method": "r²SCAN+U+rVV10", "program": "our DFT code", "energy_above_hull_meV_per_atom": 84, "magnetic_order": "antiferromagnetic"}, "notes_on_the_results": {"notes": ["The remaining notes are on the crystal's structure and ground state.", "The crystal's relaxation moved far from the starting structure.", "The ground state's band edges weren't searched for again with spin–orbit coupling, so its gap with that may be too wide."]}, "run_times": {"this_property": ["Our DFT code, r²SCAN+U+rVV10 single point with density of states (22 atoms, 36 k-points, 224-point k-mesh for the density of states, spin-polarised): 5.8 min on 16 vCPUs (Intel Xeon)."]}}